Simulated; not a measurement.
{"formula": "Hg3SeS2", "space_group": "Cmc2_1", "property": "Seebeck coefficient against doping and temperature", "of": {"carriers": "electrons"}, "method": {"name": "Boltzmann equation at a constant relaxation time, on r²SCAN's bands with spin–orbit coupling and without rVV10", "program": "The DFT code and BoltzTraP2 26.3.1", "known_error": "In our tests on six undoped semimetals at 300 K, it had the wrong sign in four, and missed the measured coefficients by 9 to 177 μV/K. In later tests with the DFT code on ScAs and WSi₂, whose bands overlap by over 1 eV, it had the right signs, and missed their small coefficients by up to 7 μV/K. In our tests on 18 doped crystals with gaps under 1 eV in r²SCAN, it missed 76 measured coefficients by 24 μV/K in the median, and nine in ten by under 100."}, "notes": ["BoltzTraP2 interpolated the bands from 104 k-points that symmetry leaves distinct, and misses further points near the edges by about 3 meV.", "The undoped values hang on the gap, and the coefficient above all on the assumption that electrons and holes have the same relaxation time.", "Each mass is that of one parabolic band with as many electrons and the same conductivity or Seebeck coefficient. Those are of the electrons alone, and count the undoped crystal's own among them.", "The values without an axis are for grains of all orientations side by side.", "While one sign of carrier conducts, the coefficient depends on how the relaxation time changes with energy, and not on its length. The second set of values has scattering in proportion to the density of states, which in doped crystals missed measurements by more, nearly always falling short, and sometimes had the wrong sign.", "Doping only moves the Fermi level in the static crystal's bands, which is crude at 10²¹ per cm³. Phonon drag and polarons are left out, and whether the crystal can be so doped or so heated isn't calculated."], "caution": "Some of these results are doubtful; see the notes after them.", "values": {"net_doping_per_cm3": [1e+18, 1e+19, 1e+20, 1e+21], "seebeck_coefficient_microvolt_per_K": {"300 K": [-66, -46, null, null], "600 K": [-63, -76, null, null], "900 K": [-60, -74, null, null]}, "seebeck_coefficient_with_scattering_by_density_of_states_microvolt_per_K": {"300 K": [-38, -6, null, null], "600 K": [-35, -19, null, null], "900 K": [-33, -26, null, null]}, "seebeck_coefficient_by_axis_microvolt_per_K": {"a": {"300 K": [-63, -44, null, null], "600 K": [-60, -73, null, null], "900 K": [-56, -70, null, null]}, "b": {"300 K": [-61, -44, null, null], "600 K": [-59, -72, null, null], "900 K": [-56, -70, null, null]}, "c": {"300 K": [-76, -51, null, null], "600 K": [-72, -84, null, null], "900 K": [-68, -82, null, null]}}, "conductivity_over_relaxation_time_1e18_per_ohm_m_s": {"300 K": [0.94, 2.7, null, null], "600 K": [2.1, 3.0, null, null], "900 K": [3.6, 4.1, null, null]}, "conductivity_over_relaxation_time_by_axis_1e18_per_ohm_m_s": {"a": {"300 K": [1.0, 2.8, null, null], "600 K": [2.2, 3.0, null, null], "900 K": [3.6, 4.1, null, null]}, "b": {"300 K": [1.0, 2.8, null, null], "600 K": [2.2, 3.0, null, null], "900 K": [3.6, 4.1, null, null]}, "c": {"300 K": [0.77, 2.6, null, null], "600 K": [1.9, 2.8, null, null], "900 K": [3.4, 4.0, null, null]}}, "undoped_seebeck_coefficient_microvolt_per_K": {"300 K": -60, "600 K": -59, "900 K": -58}, "undoped_seebeck_coefficient_with_scattering_by_density_of_states_microvolt_per_K": {"300 K": -47, "600 K": -37, "900 K": -34}, "undoped_seebeck_coefficient_by_axis_microvolt_per_K": {"a": {"300 K": -57, "600 K": -56, "900 K": -54}, "b": {"300 K": -56, "600 K": -55, "900 K": -53}, "c": {"300 K": -69, "600 K": -68, "900 K": -66}}, "undoped_conductivity_over_relaxation_time_1e18_per_ohm_m_s": {"300 K": 0.84, "600 K": 2.0, "900 K": 3.5}, "undoped_conductivity_over_relaxation_time_by_axis_1e18_per_ohm_m_s": {"a": {"300 K": 0.91, "600 K": 2.1, "900 K": 3.6}, "b": {"300 K": 0.93, "600 K": 2.1, "900 K": 3.6}, "c": {"300 K": 0.67, "600 K": 1.8, "900 K": 3.4}}, "undoped_carriers_of_each_sign_per_cm3": {"300 K": 1.9e+18, "600 K": 6.4e+18, "900 K": 1.4e+19}, "fermi_level_above_the_conduction_band_bottom_eV": {"300 K": [0.09, 0.22, null, null], "600 K": [0.16, 0.22, null, null], "900 K": [0.23, 0.26, null, null]}, "conductivity_mass_in_electron_masses": {"300 K": [0.07, 0.1, null, null], "600 K": [0.099, 0.11, null, null], "900 K": [0.13, 0.14, null, null]}, "seebeck_mass_in_electron_masses": {"300 K": [0.053, 0.072, null, null], "600 K": [0.07, 0.078, null, null], "900 K": [0.087, 0.092, null, null]}, "highest_power_factor_over_relaxation_time_1e10_W_per_m_K2_s": {"300 K": 0.59, "600 K": 2.1, "900 K": 4.3}, "doping_at_that_power_factor_per_cm3": {"300 K": 6e+18, "600 K": 3e+19, "900 K": 6e+19}, "seebeck_coefficient_at_that_power_factor_microvolt_per_K": {"300 K": -55, "600 K": -60, "900 K": -67}, "gap_of_these_bands_eV": 0.0}, "structure": {"cell": {"a": 12.68, "b": 7.314, "c": 6.909}, "sites": [["Hg", "4a", 0, 0.1765, 0], ["Hg", "8b", 0.1714, 0.338, 0.4805], ["Se", "4a", 0, 0.1703, 0.613], ["S", "8b", 0.1686, 0.3351, 0.1106]], "relaxed_in": "r²SCAN+rVV10", "starting_structure": "a calculated one from the Alexandria database"}, "ground_state": {"method": "r²SCAN+rVV10", "program": "dft", "energy_above_hull_meV_per_atom": 40, "magnetic_order": "none"}, "notes_on_the_results": {"notes": ["The undoped crystal's own electrons and holes change the coefficient by 10 μV/K or more up to 10¹⁸ per cm³ at 300 K, up to 10¹⁹ at 600 K and up to 10¹⁹ at 900 K, and the second set's often at heavier doping and lower temperature too. Those values hang on the gap, and on giving electrons and holes the same relaxation time. r²SCAN can close a real gap. HSE06 gives these bands a gap of 0.23 eV.", "The bands have next to no gap or overlap, against a gap or overlap of under 0.05 eV without spin–orbit coupling. A narrow gap or an overlap can change much with the method, and these results with it.", "Within 0.3 eV of their bottom, the conduction bands have minima at Γ (one valley).", "If the real crystal has a gap, even HSE06 may leave it too narrow or closed, since the structure was relaxed without one, which can move the bonds that set it.", "A null Seebeck coefficient at one doping is where the Fermi level would lie over 0.5 eV beyond the gap, which wasn't calculated.", "The highest power factor is sought among the dopings of 10¹⁷ to 10²¹ per cm³ that give the coefficient the carriers' own sign, and leave the Fermi level within 0.5 eV of the gap. At 900 K it is still rising at one of those limits. At 300, 600 and 900 K its coefficient is under 100 μV/K in size, so the carriers' own conduction of heat would leave a poor thermoelectric.", "The remaining notes are on the crystal's structure and ground state.", "The ground state's bands, in r²SCAN+rVV10, touch or overlap only slightly, and that functional can close a real gap."]}, "run_times": {"this_property": ["r²SCAN single point (12 atoms, 36 k-points): 13 s on 4 vCPUs (AMD EPYC).", "r²SCAN single point (12 atoms, 300 k-points): 16 s on 16 vCPUs (AMD EPYC).", "r²SCAN single point with band energies, 2 runs (12 atoms, 144 k-points): 27 s (bands at 136 k-points) and 39 s (bands at 394 k-points) on 16 vCPUs (AMD EPYC).", "r²SCAN single point with band energies (12 atoms, 144 k-points, bands at 4 k-points): 30 s on 4 vCPUs (AMD EPYC).", "r²SCAN+SOC single point with band energies, 4 runs (12 atoms, 180 k-points): from 43 s (bands at 22 k-points) to 64 s (bands at 62 k-points) on 16 vCPUs (AMD EPYC), summing to 3.5 min.", "BoltzTraP2, band interpolation and Boltzmann transport (12 atoms, 14 bands, 104 irreducible k-points): 10 s on 4 vCPUs (AMD EPYC).", "BoltzTraP2, band interpolation and search for valleys (12 atoms, 14 bands, 104 irreducible k-points): 10 s on 4 vCPUs (AMD EPYC).", "Together these used 82 vCPU-minutes."]}}